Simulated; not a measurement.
{"formula": "EuCd2", "space_group": "Imma", "property": "plasma frequency and Fermi velocity", "method": {"name": "r²SCAN", "program": "The DFT code and BoltzTraP2 26.3.1", "known_error": "In our tests on 28 metals, its plasma frequencies missed the measured ones by 13% in the median and were mostly too high, most of all in the magnets Fe and FeSn, at 1.7 and 2.6 times the measured."}, "notes": ["BoltzTraP2 interpolated the bands from 206 irreducible k-points. The sums over the Fermi surface are at 300 K, without spin–orbit coupling. The plasma frequency is Drude's, unscreened. All electrons are taken to have one mean free path λ, which isn't calculated. Correlations that make electrons heavier are left out.", "These are the figures of the magnetic order that is given, and can change much with that order.", "The remaining notes are on the crystal's structure and ground state.", "r²SCAN puts Eu's filled 4f levels too high, which narrows the gap of a compound of divalent Eu or closes it, and its volume can be 5% too small.", "r²SCAN can choose the wrong magnetic order in a metal."], "caution": "The crystal's structure or ground state is in some doubt; see the notes after the results.", "structure": {"cell": {"a": 5, "b": 7.787, "c": 8.435}, "sites": [["Eu", "4e", 0, 0.25, 0.0405], ["Cd", "8h", 0, 0.0492, 0.6656]], "relaxed_in": "r²SCAN", "starting_structure": "a calculated one from the Materials Project"}, "values": {"plasma_frequency_eV": 2.67, "rms_fermi_velocity_1e5_m_per_s": 3.17, "resistivity_times_mean_free_path_1e-16_ohm_m2": 25.4, "lowest_plasma_frequency_eV": 2.42, "highest_plasma_frequency_eV": 2.99, "resistivity_times_mean_free_path_along_best_axis_1e-16_ohm_m2": 22.6, "resistivity_times_mean_free_path_along_worst_axis_1e-16_ohm_m2": 32.5}, "ground_state": {"method": "r²SCAN", "program": "dft", "energy_above_hull_meV_per_atom": 0, "magnetic_order": "antiferromagnetic", "kind_of_order_is_decided_in_this_method": false}, "notes_on_the_results": {"notes": ["The plasma frequency is 2.99 eV along a, 2.57 along b and 2.42 along c, with a root mean square of 2.67. On their own k-mesh, these sums have 0.74 states per eV and atom at the Fermi level.", "The resistivity times λ is 22.6 × 10⁻¹⁶ Ω m² along a, 23.2 along b and 32.5 along c, with a harmonic mean of 25.4.", "The remaining notes are on the crystal's structure and ground state.", "The magnetic order is undecided, since the lowest states are too close to rank with confidence."]}, "run_times": {"this_property": ["r²SCAN single point with band energies, 3 runs (6 atoms, 576 k-points, spin-polarised): from 37 s (bands at 206 k-points) to 52 s (bands at 320 k-points) on 16 vCPUs (AMD EPYC), summing to 2.2 min.", "BoltzTraP2, band interpolation and Boltzmann transport, 2 runs (6 atoms, 20 bands): 9 s (89 irreducible k-points) and 13 s (206 irreducible k-points) on 4 vCPUs (AMD EPYC).", "Together these used 37 vCPU-minutes."]}}